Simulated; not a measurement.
{"formula": "MgTiPt2Sb2", "space_group": "I-42d", "property": "Bader charges", "method": {"name": "r²SCAN, with Bader's analysis of the density", "program": "our DFT code", "known_error": "In our tests on over 100 crystals, our DFT code's and VASP's mean charges of an element differed by 0.01 e in the median, and by about 0.3 e at most, in perchlorates, where our DFT code's match a calculation with all the electrons."}, "notes": ["A Bader charge is not an oxidation state: in a salt it's usually smaller, and in an alloy it also counts how the atoms share the space.", "Our own script averages the atoms' charges, and gives any maximum of the density on a bond between two like atoms of a non-metal or metalloid to those atoms.", "The values leave out spin–orbit coupling."], "caution": "The crystal's structure or ground state is in some doubt; see the notes after the results.", "structure": {"cell": {"a": 6.231, "c": 12.527}, "sites": [["Mg", "4a", 0, 0, 0], ["Ti", "4b", 0, 0, 0.5], ["Pt", "8d", 0.2706, 0.25, 0.125], ["Sb", "8c", 0, 0, 0.2441]], "relaxed_in": "r²SCAN", "starting_structure": "a calculated one from the Open Quantum Materials Database"}, "values": {"mean_charges_e": {"Mg": 1.64, "Ti": 1.55, "Pt": -1.67, "Sb": 0.07}, "mean_basin_volumes_Å3": {"Mg": 6.0, "Ti": 10.9, "Pt": 27.0, "Sb": 25.4}}, "ground_state": {"method": "r²SCAN", "program": "our DFT code", "energy_above_hull_meV_per_atom": 0, "magnetic_order": "none"}, "notes_on_the_results": {"notes": ["The remaining notes are on the crystal's structure and ground state.", "Without spin–orbit coupling, a narrow gap in r²SCAN of a compound of Sb, Te, Hg or Tl can be too wide as well as too narrow."]}, "run_times": {"this_property": ["Our DFT code, r²SCAN single point with Bader charges (12 atoms, 147 k-points): 33 s on 4 vCPUs (AMD EPYC)."]}}